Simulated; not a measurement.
{"formula": "Rb4HCl2F", "space_group": "P2/m", "property": "orbital make-up of the electronic states", "method": {"name": "r²SCAN+rVV10, with Löwdin's projections of the states", "program": "our DFT code", "known_error": "In our tests on 61 crystals, our DFT code and VASP agreed within 0.05 eV on a centre and 1 point on a share nine times in ten, but another choice of orbitals often changes a share by 10 to 60% of itself, and typically moves a centre by 0.1 eV, or by 0.3 for an early metal's d and 0.7 for a metal's p."}, "notes": ["Our DFT code projects the states on free atoms' orbitals, made orthogonal by Löwdin's method, and our own script averages over energy, so counts and shares are approximate.", "A shell's centre is the mean energy of the middle 80% of its filled states, over all its element's atoms, and its marks are the means around their 10% and 90% points. Its count includes its share of the bonds, so a formally empty shell has one too.", "What a shell has below the lowest energy that is counted, as in the 2s bands of N, O and F, is left out, so its count can be short.", "Energies are from the valence-band top, and states are counted down to −12 eV, or −17 for Rb 4p. A shell may have gaps between its marks, so its centre is a mean and needn't be a level. Weight in a distant band can pull a mark far out, and the centre too.", "The shares of the highest filled and the lowest empty state are means over any states that are degenerate with them. Those within 0.3 eV can differ, since a flatter band nearby can outweigh that state.", "These states are calculated without spin–orbit coupling, which would split Rb 4p.", "The remaining notes are on the crystal's structure and ground state.", "The gap in r²SCAN+rVV10 is typically 20 to 30% too narrow, by our tests."], "caution": "Some of these results are doubtful; see the notes after them.", "structure": {"cell": {"a": 7.492, "b": 4.329, "c": 7.576, "beta": 109.23}, "sites": [["Rb", "2m", 0.2683, 0, 0.7856], ["Rb", "2n", 0.2468, 0.5, 0.2173], ["H", "1a", 0, 0, 0], ["Cl", "1f", 0, 0.5, 0.5], ["Cl", "1g", 0.5, 0, 0.5], ["F", "1e", 0.5, 0.5, 0]], "relaxed_in": "r²SCAN+rVV10", "starting_structure": "a calculated one from the Alexandria database"}, "values": {"filled_shells": {"Rb 4p": {"electrons_per_atom": 6.0, "centre_eV": -10.08, "lower_mark_eV": -10.3, "upper_mark_eV": -9.9}, "H 1s": {"electrons_per_atom": 1.6, "centre_eV": -0.15, "lower_mark_eV": -0.3, "upper_mark_eV": 0.0}, "Cl 3p": {"electrons_per_atom": 5.8, "centre_eV": -2.22, "lower_mark_eV": -2.5, "upper_mark_eV": -1.9}, "F 2p": {"electrons_per_atom": 5.8, "centre_eV": -2.82, "lower_mark_eV": -2.9, "upper_mark_eV": -2.6}}, "shares_within_0.3_eV_of_the_valence_band_top_percent": {"H 1s": 79, "Cl 3p": 3, "the rest": 18}, "shares_within_0.3_eV_of_the_conduction_band_bottom_percent": {"H 1s": 5, "Cl 3p": 2, "the rest": 93}, "shares_of_the_highest_filled_state_percent": {"H 1s": 88, "Cl 3p": 2, "the rest": 10}, "shares_of_the_lowest_empty_state_percent": {"Cl 3p": 3, "the rest": 97}}, "ground_state": {"method": "r²SCAN+rVV10", "program": "our DFT code", "energy_above_hull_meV_per_atom": 27, "magnetic_order": "none"}, "notes_on_the_results": {"notes": ["The highest energy at which Rb 4p holds most of the states is −9.82 eV, and the next band begins 6.80 eV above that.", "The rest of the states lies in shells that aren't named, such as most elements' outer s, or in no orbital, as between the atoms. At the conduction-band bottom it is so large that the named shells are a poor description. Most metals' empty p shells aren't projected on, so their neighbours' counts and shares take in part of that weight."]}, "run_times": {"this_property": ["Our DFT code, r²SCAN+rVV10 single point with density of states (8 atoms, 96 k-points, 832-point k-mesh for the density of states): 22 s on 16 vCPUs (Intel Xeon)."]}}